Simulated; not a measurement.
{"formula": "Mg5PdGa4", "space_group": "P4/mmm", "property": "electric field gradients and quadrupole couplings", "method": {"name": "r²SCAN", "program": "our DFT code", "known_error": "In our tests on 74 crystals, 83 quadrupole couplings of various elements lay typically 10% from the measured ones, and within 25% four times in five, though small ones can be far off."}, "notes": ["The gradients are for atoms at rest. Vzz is the tensor's principal value of largest size. A coupling is the size of eQVzz/h, for the isotope's tabulated quadrupole moment Q (Stone, IAEA, INDC(NDS)-0833, 2021). A site's number counts its element's sites in the structure's order.", "The gradient at Pd is what is left of large parts that cancel. In our repeats of gradients over 0.3 × 10²¹ V/m² that passed our other checks, our DFT code's and VASP's sizes differed by over a quarter at 3 of 36 sites of Pd and 12 of 55 of Pt."], "caution": "Some of these results are doubtful; see the notes after them.", "structure": {"cell": {"a": 3.246, "c": 17.068}, "sites": [["Mg", "1a", 0, 0, 0], ["Mg", "2g", 0, 0, 0.2093], ["Mg", "2g", 0, 0, 0.4126], ["Pd", "1d", 0.5, 0.5, 0.5], ["Ga", "2h", 0.5, 0.5, 0.105], ["Ga", "2h", 0.5, 0.5, 0.3124]], "relaxed_in": "r²SCAN", "starting_structure": "a calculated one from the Alexandria database"}, "values": {"sites": {"Mg1": {"Vzz_1e21_V_per_m2": 0.17, "asymmetry": 0.0, "isotope": "25Mg", "quadrupole_coupling_size_MHz": 0.804, "highest_NQR_line_MHz": 0.241}, "Mg2": {"Vzz_1e21_V_per_m2": 0.06, "asymmetry": 0.0, "isotope": "25Mg", "quadrupole_coupling_size_MHz": 0.312, "highest_NQR_line_MHz": 0.094}, "Mg3": {"Vzz_1e21_V_per_m2": 0.23, "asymmetry": 0.0, "isotope": "25Mg", "quadrupole_coupling_size_MHz": 1.1, "highest_NQR_line_MHz": 0.329}, "Pd": {"Vzz_1e21_V_per_m2": 1.28, "asymmetry": 0.0, "isotope": "105Pd", "quadrupole_coupling_size_MHz": 20.5, "highest_NQR_line_MHz": 6.14}, "Ga1": {"Vzz_1e21_V_per_m2": -1.13, "asymmetry": 0.0, "Vzz_axis": "along c", "isotope": "69Ga", "quadrupole_coupling_size_MHz": 4.68, "highest_NQR_line_MHz": 2.34}, "Ga2": {"Vzz_1e21_V_per_m2": -1.09, "asymmetry": 0.0, "Vzz_axis": "along c (towards a neighbouring Pd)", "isotope": "69Ga", "quadrupole_coupling_size_MHz": 4.51, "highest_NQR_line_MHz": 2.26}}}, "ground_state": {"method": "r²SCAN", "program": "our DFT code", "energy_above_hull_meV_per_atom": 55, "magnetic_order": "none"}, "notes_on_the_results": {"notes": ["At Ga1, a coarser mesh of k-points changes the gradient by 7%.", "At Ga2, a coarser mesh of k-points changes the gradient by 11%.", "By Löwdin's projections, Ga1's p orbital along the axis of Vzz holds 0.99 electrons, and the two across it 0.90 each on average; Ga2's p orbital along the axis of Vzz holds 1.04 electrons, and the two across it 0.91 each on average. These counts move charge from anions to cations, so they compare only between sites with like neighbours, and to about 0.03 electron. In our tests an imbalance of under 0.2 electron followed the gradient poorly.", "At Mg1, Mg2, Mg3 and Pd, a coarser mesh of k-points may change the gradient by up to a quarter, or by 0.04 × 10²¹ V/m² where it is small."]}, "run_times": {"this_property": ["Our DFT code, r²SCAN single point with electric field gradients (10 atoms, 2,166 k-points): 13 s on 16 vCPUs (AMD EPYC).", "Our DFT code, r²SCAN single point with electric field gradients (10 atoms, 1,024 k-points): 22 s on 4 vCPUs (AMD EPYC).", "Our DFT code, r²SCAN single point (10 atoms, 484 k-points): 35 s on 4 vCPUs (Intel Xeon).", "Together these used 7.3 vCPU-minutes."]}}